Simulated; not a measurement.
{"material": "amorphous SiO₂/largely crystalline HfO₂ with an oxide layer of 75% Pr and 25% P", "family": "dipole layers between amorphous silica and largely crystalline hafnia", "design": {"dopant": "Pr", "codopant": "P", "share": 25}, "added_cations_1e14_per_cm2": {"P": 1.81, "Pr": 5.44}, "method": "Learned potentials made this structure. NEP89 quenched the two films, and PET-MAD relaxed them, and then, with every mass set to 25 u, melted the middle of the stack at 5000 K, held it at 3200 K for 4.5 ps, cooled it to 1400 K in 9 ps and then to 100 K, and relaxed it. r²SCAN in our DFT code at 500 eV (PAW, Γ point, dipole correction) then relaxed it for up to 12 steps, towards 0.12 eV/Å. Atoms tagged 0 stayed where the potentials put them, and those tagged 2 moved as one body. The undoped stacks' and crystalline oxides' values were calculated beforehand in our DFT code, with the same PAW files. A threshold shift is the vacuum step of a blank, which is the same stack with a layer of HfO₂, less this stack's. The learned potential is poor for open 4f shells, so it melted La in place of Pr, and only the DFT relaxation tells the two apart. There Pr is trivalent, with its 4f electrons held in the core, so their levels are left out of the gap. In trials with P alone, no chain of bonds joined the silica to the hafnia in 3 of 16 cells. The shift of such a cell is that of two separate faces with the oxide between them, and not of a bonded gate stack.", "check_against_measurements": "This method missed its check: for six elements, differences between mean shifts were 0.32 V off, where 0.25 was allowed and predicting no change gives 0.44. That supports a large change's direction, and not its size. The other quantities are unchecked. No measured shift was compared for P. No measured shift was compared for Pr.", "limits": "There is no silicon channel, gate metal or fixed charge, and the layer was put at the interface by hand. The potentials have no explicit long-range electrostatics. PET-MAD's energies favour large dipoles more than r²SCAN's do, so it probably exaggerates differences between layers. The slab's free faces can set its gap. The melt's height is fixed by an assumed volume for each oxide, which the added thickness mostly repeats.", "note": "This is one small glass. Its step scatters from glass to glass by 0.6 to 1.2 V, depending on the layer, so only the mean of many is a prediction. A state's shares are as our DFT code divides it among the atoms, and another division would give other shares.", "caution": "Some of these results are doubtful; see the notes after them.", "zero_of_the_shifts": "The blank only adds HfO₂ to HfO₂, which should shift nothing, yet its vacuum step lies 0.26 ± 0.05 V from that of the stack with no layer, for an unknown cause. So the zero of these shifts is unsure by about that much, and those from the blank were mostly more negative than the measured ones.", "threshold_shift_of_all_cells_V": {"mean": -0.484, "standard_error": 0.085, "cells": 127, "mean_from_the_stack_with_no_layer": -0.223}, "r2SCAN": {"vacuum_step_hafnia_less_silica_eV": -2.116, "slab_gap_eV": 4.12, "highest_filled_state_shares": {"O": 0.95, "Si": 0.04, "Hf": 0.0, "Pr": 0.01, "P": 0.0}, "lowest_empty_state_shares": {"O": 0.4, "Si": 0.0, "Hf": 0.59, "Pr": 0.01, "P": 0.0}, "threshold_shift_V": 0.193, "largest_force_left_eV_per_angstrom": 0.081, "dopants": {"P": {"effective_coordination_number": 3.96, "oxygen_bond_angstrom": 1.537, "share_of_its_oxygens_on_Si": 0.0, "share_of_its_oxygens_on_Hf": 0.38}, "Pr": {"effective_coordination_number": 5.38, "oxygen_bond_angstrom": 2.403, "share_of_its_oxygens_on_Si": 0.36, "share_of_its_oxygens_on_Hf": 0.44}}, "Si_O_Si_bridges": 44, "oxygens_on_one_Si": 8, "O_O_bonds": 0}, "structure_from_the_learned_potentials": {"cell_angstrom": [10.5, 10.5, 30.0], "elements": "O O O O O Si O Si O O O O Si O Si O Si O Si O O O O Si O Si Si Si O Si O O O Si O Si Si O Si Si O O Si O O Si O Si O O O O O O O Si Si O O O O Si O O O O O O Si O O Si O O O O Hf O Hf Hf Hf Hf O O O O O O O Hf O O O O O O Hf O Hf Hf O O O O O O Hf O O O O Hf O Hf O O O Hf O Hf O O O O Hf O O O O O Hf Hf Hf O O Hf Hf O O Hf O Hf Hf Hf O O O Pr O Pr O O Pr O O Pr O O P Pr O O O O P Pr", "tags": "1110100010101001100111111110100100011111110100100011001110100000010000101121112222212122212111212212111121221121212122222211221222121111121121121111111111111111111111", "positions_angstrom": [[4.258, 1.746, 10.394], [2.407, 7.567, 9.95], [7.031, 5.704, 14.665], [7.817, 4.798, 8.158], [10.46, 3.934, 12.3], [1.522, 1.25, 6.408], [5.402, 3.393, 7.901], [4.64, 0.647, 6.539], [4.862, 9.167, 13.339], [2.52, 8.545, 5.588], [4.324, 4.616, 9.981], [1.077, 5.396, 6.888], [4.57, 0.317, 9.633], [9.558, 6.74, 8.119], [8.636, 4.002, 7.002], [9.409, 1.095, 9.526], [2.256, 7.115, 11.5], [3.071, 0.876, 6.293], [10.462, 2.067, 8.761], [6.008, 5.458, 12.128], [2.515, 8.497, 12.339], [7.619, 6.793, 9.882], [3.48, 0.672, 12.602], [10.008, 5.393, 11.723], [0.034, 1.254, 11.928], [6.102, 9.866, 14.195], [3.315, 9.652, 13.173], [1.106, 8.886, 6.305], [8.639, 5.76, 12.576], [4.436, 5.568, 5.906], [0.708, 10.421, 5.845], [0.686, 2.905, 9.941], [4.964, 9.688, 5.905], [10.241, 6.297, 6.7], [1.336, 2.779, 5.802], [7.644, 1.848, 13.321], [4.552, 4.877, 11.579], [7.964, 1.552, 11.746], [3.66, 2.094, 11.845], [9.177, 0.665, 11.09], [3.404, 6.003, 11.931], [9.616, 5.141, 10.185], [2.011, 4.146, 6.434], [8.969, 9.621, 11.295], [1.316, 8.785, 7.931], [4.153, 4.334, 8.386], [2.185, 2.718, 12.029], [5.995, 3.208, 6.377], [0.04, 7.7, 5.922], [4.352, 5.691, 7.527], [2.526, 9.819, 14.564], [0.764, 6.464, 11.832], [7.597, 3.036, 6.271], [9.241, 5.176, 6.033], [3.061, 10.136, 9.582], [0.684, 2.712, 11.526], [7.246, 5.073, 13.193], [9.753, 3.099, 7.743], [6.338, 0.926, 13.746], [5.626, 4.54, 5.512], [3.855, 8.33, 7.826], [4.02, 8.399, 6.197], [4.667, 7.1, 5.46], [5.421, 1.825, 5.773], [1.115, 1.322, 7.952], [5.603, 9.866, 10.378], [2.792, 3.655, 7.787], [5.012, 0.698, 8.123], [2.661, 8.774, 8.849], [3.067, 4.83, 5.392], [7.338, 8.893, 13.83], [8.626, 5.834, 9.088], [5.758, 6.394, 17.147], [5.764, 3.015, 20.398], [2.213, 1.997, 24.606], [3.979, 5.518, 18.965], [4.079, 9.517, 20.462], [7.377, 8.084, 18.791], [7.463, 8.395, 24.179], [2.211, 5.808, 23.084], [0.462, 8.396, 24.182], [0.463, 3.144, 24.181], [7.463, 6.922, 22.791], [4.137, 8.143, 18.896], [0.462, 9.646, 22.597], [0.508, 0.576, 19.401], [0.463, 1.673, 22.792], [5.714, 7.25, 24.605], [0.463, 4.396, 22.599], [5.751, 6.818, 19.228], [9.21, 9.689, 24.553], [7.26, 0.414, 18.969], [3.777, 2.921, 18.791], [2.282, 5.546, 20.904], [9.212, 1.997, 24.605], [9.395, 3.005, 20.517], [3.963, 8.394, 24.183], [7.462, 1.672, 22.791], [5.71, 1.907, 18.7], [5.712, 5.808, 23.083], [3.979, 0.364, 18.774], [0.48, 5.856, 19.075], [5.674, 5.507, 20.927], [2.648, 7.025, 17.077], [2.212, 7.248, 24.608], [9.038, 0.298, 20.903], [5.712, 0.559, 23.081], [9.212, 7.248, 24.607], [5.65, 0.258, 20.95], [5.739, 8.234, 20.773], [3.96, 4.394, 22.6], [0.34, 9.431, 20.535], [7.462, 9.645, 22.596], [2.335, 6.786, 19.012], [3.96, 9.644, 22.598], [9.515, 0.338, 17.39], [2.21, 9.69, 24.556], [2.212, 0.559, 23.082], [0.463, 6.923, 22.792], [9.212, 0.56, 23.08], [5.712, 1.999, 24.606], [5.712, 4.44, 24.558], [5.734, 9.633, 15.767], [9.217, 5.513, 20.914], [7.462, 3.144, 24.182], [3.963, 1.672, 22.793], [2.157, 3.015, 20.749], [3.962, 6.921, 22.795], [7.46, 4.395, 22.598], [2.209, 4.439, 24.559], [7.569, 4.089, 20.499], [9.213, 5.809, 23.083], [7.348, 9.456, 20.449], [2.432, 0.309, 20.971], [7.701, 2.873, 18.703], [2.296, 1.562, 19.364], [3.965, 4.164, 20.504], [9.212, 4.438, 24.555], [2.005, 8.361, 20.234], [9.082, 1.408, 19.169], [5.713, 9.69, 24.555], [0.504, 4.312, 20.469], [9.091, 6.806, 19.106], [3.962, 3.144, 24.183], [8.866, 1.476, 14.292], [0.77, 2.976, 18.527], [10.278, 8.591, 18.428], [7.761, 4.375, 16.707], [8.877, 6.384, 17.133], [7.514, 7.82, 15.997], [7.328, 3.458, 13.43], [9.831, 8.965, 15.893], [3.551, 9.089, 16.69], [4.481, 3.429, 12.377], [9.187, 8.262, 20.649], [7.058, 8.379, 11.322], [1.807, 4.424, 16.748], [9.907, 3.52, 16.518], [0.842, 3.274, 16.948], [0.355, 0.566, 14.693], [5.716, 3.049, 17.042], [1.401, 2.022, 16.252], [1.334, 9.928, 17.017], [7.455, 5.467, 19.07], [10.366, 9.547, 17.208], [4.102, 4.779, 16.718]]}, "structure_after_r2SCAN": {"cell_angstrom": [10.5, 10.5, 30.0], "elements": "O O O O O Si O Si O O O O Si O Si O Si O Si O O O O Si O Si Si Si O Si O O O Si O Si Si O Si Si O O Si O O Si O Si O O O O O O O Si Si O O O O Si O O O O O O Si O O Si O O O O Hf O Hf Hf Hf Hf O O O O O O O Hf O O O O O O Hf O Hf Hf O O O O O O Hf O O O O Hf O Hf O O O Hf O Hf O O O O Hf O O O O O Hf Hf Hf O O Hf Hf O O Hf O Hf Hf Hf O O O Pr O Pr O O Pr O O Pr O O P Pr O O O O P Pr", "tags": "1110100010101001100111111110100100011111110100100011001110100000010000101121112222212122212111212212111121221121212122222211221222121111121121121111111111111111111111", "positions_angstrom": [[4.221, 1.804, 10.321], [2.424, 7.537, 9.913], [6.966, 5.787, 14.526], [7.817, 4.798, 8.158], [10.45, 3.959, 12.294], [1.522, 1.25, 6.408], [5.402, 3.393, 7.901], [4.64, 0.647, 6.539], [4.78, 9.177, 13.295], [2.52, 8.545, 5.588], [4.282, 4.652, 9.964], [1.077, 5.396, 6.888], [4.556, 0.347, 9.628], [9.558, 6.74, 8.119], [8.636, 4.002, 7.002], [9.407, 1.096, 9.513], [2.228, 7.116, 11.46], [3.071, 0.876, 6.293], [10.462, 2.067, 8.761], [5.979, 5.509, 12.038], [2.462, 8.517, 12.261], [7.636, 6.799, 9.883], [3.464, 0.687, 12.482], [9.999, 5.401, 11.683], [0.003, 1.286, 11.938], [6.026, 9.938, 14.091], [3.252, 9.687, 13.066], [1.106, 8.886, 6.305], [8.621, 5.777, 12.506], [4.436, 5.568, 5.906], [0.708, 10.421, 5.845], [0.69, 2.9, 9.941], [4.964, 9.688, 5.905], [10.241, 6.297, 6.7], [1.336, 2.779, 5.802], [7.553, 1.897, 13.234], [4.52, 4.908, 11.543], [7.929, 1.639, 11.665], [3.641, 2.13, 11.782], [9.144, 0.715, 11.075], [3.366, 6.01, 11.943], [9.619, 5.108, 10.154], [2.011, 4.146, 6.434], [8.947, 9.676, 11.317], [1.316, 8.785, 7.931], [4.153, 4.334, 8.386], [2.175, 2.757, 12.032], [5.995, 3.208, 6.377], [0.04, 7.7, 5.922], [4.352, 5.691, 7.527], [2.444, 9.886, 14.435], [0.738, 6.481, 11.787], [7.597, 3.036, 6.271], [9.241, 5.176, 6.033], [3.065, 10.127, 9.595], [0.675, 2.738, 11.527], [7.214, 5.122, 13.082], [9.753, 3.099, 7.743], [6.217, 0.995, 13.61], [5.626, 4.54, 5.512], [3.855, 8.33, 7.826], [4.02, 8.399, 6.197], [4.667, 7.1, 5.46], [5.421, 1.825, 5.773], [1.115, 1.322, 7.952], [5.604, 9.941, 10.401], [2.792, 3.655, 7.787], [5.012, 0.698, 8.123], [2.661, 8.774, 8.849], [3.067, 4.83, 5.392], [7.26, 8.971, 13.702], [8.626, 5.834, 9.088], [5.64, 6.441, 16.85], [5.662, 2.946, 20.053], [2.108, 1.907, 24.28], [3.878, 5.441, 18.65], [3.975, 9.457, 20.147], [7.28, 8.032, 18.477], [7.358, 8.305, 23.854], [2.106, 5.719, 22.758], [0.358, 8.306, 23.856], [0.358, 3.054, 23.856], [7.358, 6.832, 22.466], [4.019, 8.059, 18.633], [0.357, 9.556, 22.271], [0.377, 0.549, 19.118], [0.358, 1.583, 22.466], [5.609, 7.16, 24.28], [0.358, 4.306, 22.273], [5.645, 6.756, 18.924], [9.106, 9.599, 24.227], [7.145, 0.356, 18.643], [3.679, 2.83, 18.483], [2.187, 5.466, 20.582], [9.107, 1.907, 24.279], [9.282, 2.942, 20.18], [3.858, 8.305, 23.857], [7.357, 1.582, 22.465], [5.608, 1.882, 18.329], [5.607, 5.718, 22.758], [3.858, 0.268, 18.421], [0.377, 5.797, 18.778], [5.571, 5.425, 20.609], [2.562, 7.003, 16.779], [2.107, 7.158, 24.282], [8.915, 0.234, 20.58], [5.606, 0.469, 22.755], [9.107, 7.158, 24.281], [5.54, 0.188, 20.63], [5.649, 8.165, 20.466], [3.855, 4.304, 22.274], [0.224, 9.373, 20.213], [7.357, 9.556, 22.27], [2.23, 6.723, 18.691], [3.856, 9.555, 22.272], [9.435, 0.293, 17.068], [2.105, 9.6, 24.23], [2.107, 0.47, 22.756], [0.358, 6.833, 22.467], [9.108, 0.47, 22.754], [5.607, 1.909, 24.28], [5.607, 4.35, 24.232], [5.684, 9.724, 15.67], [9.102, 5.435, 20.598], [7.357, 3.054, 23.856], [3.858, 1.582, 22.467], [2.051, 2.933, 20.43], [3.857, 6.831, 22.47], [7.355, 4.306, 22.273], [2.104, 4.349, 24.233], [7.457, 4.019, 20.168], [9.108, 5.719, 22.757], [7.246, 9.391, 20.122], [2.331, 0.242, 20.64], [7.579, 2.815, 18.362], [2.18, 1.488, 19.027], [3.855, 4.073, 20.179], [9.107, 4.348, 24.229], [1.874, 8.294, 19.914], [8.954, 1.35, 18.841], [5.608, 9.6, 24.229], [0.404, 4.238, 20.143], [8.992, 6.735, 18.804], [3.858, 3.054, 23.857], [8.728, 1.5, 14.228], [0.697, 2.959, 18.226], [10.165, 8.552, 18.143], [7.664, 4.368, 16.41], [8.812, 6.356, 16.856], [7.409, 7.839, 15.819], [7.257, 3.516, 13.38], [9.811, 8.913, 15.614], [3.485, 9.102, 16.479], [4.478, 3.453, 12.316], [9.079, 8.197, 20.35], [7.05, 8.437, 11.271], [1.7, 4.438, 16.462], [9.8, 3.538, 16.263], [0.737, 3.29, 16.657], [0.23, 0.538, 14.524], [5.588, 3.087, 16.718], [1.292, 2.043, 15.952], [1.267, 9.926, 16.822], [7.343, 5.401, 18.739], [10.305, 9.506, 16.935], [3.983, 4.813, 16.393]]}, "notes_on_the_results": {"known_limit": "Where our DFT code holds a lanthanide's 4f shell in the core, it uses pslibrary's PAW files with an added f projector. That projector was set by agreement with VASP, so a repeat in VASP isn't wholly independent. "}, "run_times": ["melt and quench of 2 cells with the learned potential PET-MAD, 64 runs (166 atoms): 2,110 to 5,185 s each on 4 vCPUs (AMD EPYC, Intel Xeon).", "r²SCAN relaxation in our DFT code, 127 runs (166 atoms): 153 to 1,042 s each on 16 vCPUs (AMD EPYC, Intel Xeon).", "HSE06 single point in our DFT code, 4 runs (166 atoms): 473 to 722 s each on 16 vCPUs (AMD EPYC)."]}